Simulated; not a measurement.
{"series": "Capture at the levels of Re_Ti in rutile TiO₂", "what_changes": "the charge", "about": "These values are gathered from the members' own records, and the series may have further members that aren't given here. A pair of members is compared in the methods that have both. The methods disagree on it if two put it in opposite orders, each by more than any stated margin, and it's otherwise too close to tell if one is within that margin. Signs are counted likewise. A percentage is null where the mean size is within the margin. Agreement between methods doesn't show that they're right.", "quantities": [{"quantity": "the level above the valence band, in eV", "methods_and_checks": ["DFT, in supercells of 120 to 224 sites, with the screened hybrid HSE06, r²SCAN with 1/ε∞ of exact exchange (DD-r²SCAN), the middle-range hybrid HISS and plain r²SCAN. Each has its own band edges and its own curves, along the line between the two charges' minima. A small v is a vacancy. HSE06's levels passed their lab check, missing 55 measured ones, mostly in Si, Ge and GaN, by 0.13 eV on average (10% of the gap), while HISS's and r²SCAN's failed it. HSE06's differences within a host missed by 0.14 eV, nearly their own mean size, its only three in oxides were about 0.4 eV too shallow, and no gate oxide or silicon nitride was checked."], "members": [{"member": "(+3/+2)", "note": "Its own record has further notes.", "HSE06": 1.9, "DD-r²SCAN": 1.89, "HISS": 2.08, "r²SCAN": 1.37}, {"member": "(+2/+1)", "note": "Its own record has further notes.", "HSE06": 2.23, "DD-r²SCAN": 2.22, "HISS": 2.48, "r²SCAN": 1.66}, {"member": "(+1/0)", "note": "Its own record has further notes.", "HSE06": 2.33, "DD-r²SCAN": 2.31, "HISS": 2.68}, {"member": "(0/-1)", "note": "Its own record has further notes.", "HSE06": 3.12, "DD-r²SCAN": 3.15, "HISS": 3.4}]}, {"quantity": "the mean of the two charges' relaxation energies, in eV", "methods_and_checks": ["DFT, in supercells of 120 to 224 sites, with the screened hybrid HSE06, r²SCAN with 1/ε∞ of exact exchange (DD-r²SCAN), the middle-range hybrid HISS and plain r²SCAN. Each has its own band edges and its own curves, along the line between the two charges' minima. A small v is a vacancy. These missed their lab check: 20 in HSE06, mostly in GaN, were too large by 0.17 eV on average (53% of their mean), as an offset and not a factor, though changes within a host were good to 28%."], "members": [{"member": "(+3/+2)", "note": "Its own record has further notes. r²SCAN's rests on an extended curve.", "HSE06": 0.99, "DD-r²SCAN": 0.97, "HISS": 1.09, "r²SCAN": 0.84}, {"member": "(+2/+1)", "note": "Its own record has further notes. r²SCAN's rests on an extended curve.", "HSE06": 0.86, "DD-r²SCAN": 0.83, "HISS": 0.98, "r²SCAN": 0.67}, {"member": "(+1/0)", "note": "Its own record has further notes.", "HSE06": 0.83, "DD-r²SCAN": 0.79, "HISS": 0.97, "r²SCAN": 0.61}, {"member": "(0/-1)", "note": "Its own record has further notes. HSE06's, DD-r²SCAN's and HISS's rest on an extended curve.", "HSE06": 0.83, "DD-r²SCAN": 0.71, "HISS": 1.07}], "agreement": {"margin": 0.03, "all methods": {"on_each_member's_sign": {"agree": 4, "disagree": 0}}, "DD-r²SCAN against HSE06": {"on_each_member's_sign": {"agree": 4, "disagree": 0}, "on_each_pair's_order": {"disagree": 0}, "mean_difference": -0.0525, "mean_absolute_difference_as_percent_of_the_mean_size": 6.0, "mean_absolute_difference_in_changes_between_members_as_percent_of_their_mean_size": 60.8}, "HISS against HSE06": {"on_each_member's_sign": {"agree": 4, "disagree": 0}, "on_each_pair's_order": {"disagree": 0, "too_close_to_tell": 4}, "mean_difference": 0.15, "mean_absolute_difference_as_percent_of_the_mean_size": 17.1, "mean_absolute_difference_in_changes_between_members_as_percent_of_their_mean_size": 86.3}, "r²SCAN against HSE06": {"on_each_member's_sign": {"disagree": 0}, "on_each_pair's_order": {"disagree": 0}, "mean_difference": -0.187, "mean_absolute_difference_as_percent_of_the_mean_size": 20.9, "mean_absolute_difference_in_changes_between_members_as_percent_of_their_mean_size": 43.7}}}, {"quantity": "the classical barrier to capturing an electron, in eV, where the level is in the gap and the curves give one under 2.5", "methods_and_checks": ["DFT, in supercells of 120 to 224 sites, with the screened hybrid HSE06, r²SCAN with 1/ε∞ of exact exchange (DD-r²SCAN), the middle-range hybrid HISS and plain r²SCAN. Each has its own band edges and its own curves, along the line between the two charges' minima. A small v is a vacancy. These missed their lab check: half of 16 in HSE06 were 0.12 to 2.3 eV where the measured activation energy is under 0.09, so a high one doesn't show that the real capture is slow."], "members": [{"member": "(+3/+2)", "note": "Its own record has further notes. HSE06's, DD-r²SCAN's, HISS's and r²SCAN's rest on an extended curve.", "HSE06": 0.08, "r²SCAN": 0.0}, {"member": "(+2/+1)", "note": "Its own record has further notes. HSE06's, DD-r²SCAN's and r²SCAN's rest on an extended curve.", "HSE06": 0.05, "DD-r²SCAN": 0.08, "r²SCAN": 0.0}, {"member": "(+1/0)", "note": "Its own record has further notes. HSE06's and DD-r²SCAN's rest on an extended curve.", "HSE06": 0.03, "DD-r²SCAN": 0.06, "HISS": 0.08, "r²SCAN": 0.0}, {"member": "(0/-1)", "note": "Its own record has further notes. HSE06's, DD-r²SCAN's and HISS's rest on an extended curve.", "HSE06": 0.08, "DD-r²SCAN": 0.04, "HISS": 0.02}]}, {"quantity": "the classical barrier to capturing a hole, in eV, where the level is in the gap and the curves give one under 2.5", "methods_and_checks": ["DFT, in supercells of 120 to 224 sites, with the screened hybrid HSE06, r²SCAN with 1/ε∞ of exact exchange (DD-r²SCAN), the middle-range hybrid HISS and plain r²SCAN. Each has its own band edges and its own curves, along the line between the two charges' minima. A small v is a vacancy. These missed their lab check: half of 16 in HSE06 were 0.12 to 2.3 eV where the measured activation energy is under 0.09, so a high one doesn't show that the real capture is slow."], "members": [{"member": "(+3/+2)", "note": "Its own record has further notes.", "r²SCAN": 0.07}, {"member": "(+2/+1)", "note": "Its own record has further notes. HISS's and r²SCAN's rest on an extended curve."}, {"member": "(+1/0)", "note": "Its own record has further notes. HSE06's, DD-r²SCAN's, HISS's and r²SCAN's rest on an extended curve."}, {"member": "(0/-1)", "note": "Its own record has further notes. HSE06's, DD-r²SCAN's and HISS's rest on an extended curve."}]}]}